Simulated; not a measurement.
{"formula": "KLiPuCl5", "space_group": "C2/c", "property": "Bader charges", "method": {"name": "r²SCAN+U (U = 1 eV on Pu), with Bader's analysis of the density", "program": "our DFT code", "known_error": "In our tests on over 100 crystals, our DFT code's and VASP's mean charges of an element differed by 0.01 e in the median, and by about 0.3 e at most, in perchlorates, where our DFT code's match a calculation with all the electrons."}, "notes": ["Sites are numbered by element in the order of the structure's list, and are given only where an element's atoms differ by 0.05 e or more.", "A Bader charge is not an oxidation state: in a salt it's usually smaller, and in an alloy it also counts how the atoms share the space.", "Our own script averages the atoms' charges, and gives any maximum of the density on a bond between two like atoms of a non-metal or metalloid to those atoms.", "The values leave out spin–orbit coupling.", "The remaining notes are on the crystal's structure and ground state.", "With spin–orbit coupling a gap in r²SCAN+U is usually too narrow, so it needn't be nearer the real one than the gap without.", "r²SCAN+U can choose the wrong magnetic order, or give one to a crystal that really has none."], "caution": "The crystal's structure or ground state is in some doubt; see the notes after the results.", "structure": {"cell": {"a": 8.782, "b": 12.032, "c": 9.999, "beta": 112.89}, "sites": [["K", "4e", 0, 0.3568, 0.25], ["Li", "4e", 0, 0.6895, 0.25], ["Pu", "4a", 0, 0, 0], ["Cl", "4e", 0, 0.097, 0.25], ["Cl", "8f", 0.1223, 0.1991, 0.624], ["Cl", "8f", 0.183, 0.4326, 0.932]], "relaxed_in": "r²SCAN+U (U = 1 eV on Pu)", "starting_structure": "a calculated one from the Alexandria database"}, "values": {"mean_charges_e": {"K": 0.89, "Li": 0.91, "Pu": 2.08, "Cl": -0.77}, "charges_of_unlike_sites_e": {"Cl1": -0.73, "Cl2": -0.78, "Cl3": -0.78}, "mean_basin_volumes_Å3": {"K": 23.1, "Li": 3.8, "Pu": 20.5, "Cl": 37.2}}, "ground_state": {"method": "r²SCAN+U", "program": "our DFT code", "energy_above_hull_meV_per_atom": 42, "magnetic_order": "ferromagnetic", "kind_of_order_is_decided_in_this_method": false}, "notes_on_the_results": {"notes": ["The basins leave out 4% of the cell, where the density is under 0.001 electrons per bohr³.", "The remaining notes are on the crystal's structure and ground state.", "The ground state's moments on plutonium are the spins alone, without the orbital moments that spin–orbit coupling brings. The real moments on plutonium, and their order, may be quite different, or they may vanish.", "The magnetic order is undecided, since the lowest states are too close to rank with confidence."]}, "run_times": {"this_property": ["Our DFT code, r²SCAN+U single point with Bader charges (16 atoms, 96 k-points, spin-polarised): 84 s on 16 vCPUs (Intel Xeon)."]}}